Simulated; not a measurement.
{"formula": "Y3MgCo8", "space_group": "R3m", "property": "magnetocrystalline anisotropy and orbital moments", "method": {"name": "r²SCAN with spin–orbit coupling, in the projected form, by second variation, summed by tetrahedra, without the spins' canting", "program": "dft", "known_error": "On 20 ferromagnetic metals in our tests, given their measured structures and orders, it had the measured easy direction for 16 and the anisotropy constant within a factor of two for 10, but another order can reverse its sign. r²SCAN has no unique form for spins that can tilt. On 60 random magnets with small cells, in the DFT code but with smearing, older PAW data and coarser k-meshes, the spin–orbit part in its multicollinear form, which we trust less, differed from the projected form's by a median of 21%, and had the other sign for 6."}, "notes": ["The anisotropy field is 2K/M, the magnetic hardness is √(K/μ₀M²), and the bound on the energy product is for a coercivity as large as that field.", "The anisotropy is for 0 K, and includes the dipolar energy. We haven't tested the orbital moments against measurements.", "An element's sites are numbered as they come in the structure.", "The remaining notes are on the crystal's structure and ground state.", "r²SCAN puts the magnetic metals Cr, Fe and Co too low in energy beside many of their compounds, so one that has been made can seem unstable, most of all where that element is among its competing phases.", "r²SCAN can give a metal moments that are too large, or that the real one lacks, and can choose the wrong order."], "structure": {"cell": {"a": 5.026, "c": 24.683}, "sites": [["Y", "3a", 0, 0, 0], ["Y", "3a", 0, 0, 0.1285], ["Y", "3a", 0, 0, 0.5075], ["Mg", "3a", 0, 0, 0.629], ["Co", "3a", 0, 0, 0.3118], ["Co", "3a", 0, 0, 0.816], ["Co", "9b", 0.1624, 0.8376, 0.9004], ["Co", "9b", 0.167, 0.833, 0.3968]], "relaxed_in": "r²SCAN", "starting_structure": "a calculated one from the Alexandria database"}, "values": {"anisotropy_constant_MJ_per_m3": 0.48, "anisotropy_energy_meV_per_magnetic_atom": 0.067, "easy_axis": "c", "direction_is_clear_of_the_k_point_error": true, "anisotropy_field_T": 1.9, "magnetic_hardness_parameter": 1.21, "bound_on_the_energy_product_kJ_per_m3": 82, "spin_magnetisation_T": 0.64, "orbital_moments_μB": {"spins along c": {"Y1": -0.015, "Y2": -0.013, "Y3": -0.015, "Co1": 0.093, "Co2": 0.091, "Co3": 0.087, "Co4": 0.089}, "spins along a": {"Y1": -0.014, "Y2": -0.014, "Y3": -0.016, "Co1": 0.083, "Co2": 0.084, "Co3": 0.083, "Co4": 0.087}}}, "ground_state": {"method": "r²SCAN", "program": "dft", "energy_above_hull_meV_per_atom": 50, "magnetic_order": "ferromagnetic"}, "notes_on_the_results": {"notes": ["Spin–orbit coupling is added to the collinear state by second variation. In r²SCAN the spin moments within atomic spheres are Y1 −0.27, Y2 −0.33, Y3 −0.29, Mg −0.10, Co1 1.73, Co2 1.54, Co3 1.57, Co4 1.70 μB. The magnetic atoms are taken to be those of Co1, Co2, Co3 and Co4.", "The easy axis is c. Spins at right angles to it, along a, cost 0.067 meV per magnetic atom more, so K = 0.48 MJ/m³, to within about 0.03 from the k-points and how they are summed.", "In meV per magnetic atom, the energy along a less that along c is made of +0.068 from spin–orbit coupling in second variation with smearing, −0.001 from removing the smearing and +0.000 from the dipolar fields between the atoms (without a sample's shape). Half the change in each element's spin–orbit energy is Y +0.003, Mg +0.000, Co +0.063. That splits what two elements cause together equally between them, and would add up to the first part if second order were exact.", "Orbital moments are means over a site's atoms, projected on orthogonalised (Löwdin) atomic orbitals, in second variation, and positive where parallel to the atom's spin.", "The dipolar part is summed over the spin density of the run without spin–orbit coupling. It leaves out each atom's field on itself, taking an atom to be all the points that lie nearest to it.", "In its projected form, r²SCAN sees the spin density only along the direction that is being tested, so a tilt of the spins away from that direction has no exchange field. Symmetry lets the spins cant when they lie along some of these directions. The projected form leaves out the energy of that canting, which can exceed the whole anisotropy, and reverse its sign.", "The finest k-mesh has 2,048 points. The directions' energies are summed on it by tetrahedra, which have no smearing but converge more slowly with the k-mesh. The density, the spin and orbital moments and the elements' shares have a Gaussian smearing of 0.1 eV. The PAW data and the cutoff, of 561 eV, are the defaults of the DFT code."]}, "run_times": {"this_property": ["r²SCAN single point (12 atoms, 256 k-points, spin-polarised): 90 s on 4 vCPUs (Intel Xeon).", "NumPy and SciPy, dipolar sum over the spin density: 13 s on 4 vCPUs (Intel Xeon).", "r²SCAN single point with force-theorem magnetic anisotropy, continued from the converged state (12 atoms, 256 k-points, 2,048-point k-mesh for the non-self-consistent bands, spin-polarised): 16 min on 4 vCPUs (Intel Xeon).", "Together these used 71 vCPU-minutes."]}}